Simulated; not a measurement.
{"material": "amorphous SiO₂/largely crystalline HfO₂ with an oxide layer of Y, at 3.6×10¹⁴ cations/cm²", "family": "thinner and thicker dipole layers between amorphous silica and largely crystalline hafnia", "design": {"dopant": "Y", "codopant": null, "share": 50, "cations": 4}, "added_cations_1e14_per_cm2": {"Y": 3.63}, "method": "Learned potentials made this structure. NEP89 quenched the two films, and PET-MAD relaxed them, and then, with every mass set to 25 u, melted the middle of the stack at 5000 K, held it at 3200 K for 4.5 ps, cooled it to 1400 K in 9 ps and then to 100 K, and relaxed it. r²SCAN at 500 eV (PAW, Γ point, dipole correction) then relaxed it for up to 12 steps, towards 0.12 eV/Å. Atoms tagged 0 stayed where the potentials put them, and those tagged 2 moved as one body. The undoped stacks' and crystalline oxides' values were calculated beforehand in the DFT code, with the same PAW files. A threshold shift is the vacuum step of a blank, which is the same stack with a layer of HfO₂, less this stack's. The blank's layer has as many cations as this one. What HSE06 adds to the blank is taken from a blank with eight. No cell was tested for whether bonds still join the silica to the hafnia.", "check_against_measurements": "At this dose the method failed its check. With La, Al and Y, mean shifts from the blank were 0.165 V off, where predicting no shift gives 0.166, though the three came out in the measured order. From the stack with no layer, which wasn't the check's zero, they were 0.05 V off. The measured values were interpolated or scaled from other doses, and the other elements and quantities are unchecked at this one. Measured with Y alone, in other stacks: −0.14 V for 0.1 nm of its oxide, and −0.22 V for 0.7 nm (Zheng et al., IEEE Transactions on Electron Devices, 2022).", "limits": "There is no silicon channel, gate metal or fixed charge, and the layer was put at the interface by hand. The potentials have no explicit long-range electrostatics. PET-MAD's energies favour large dipoles more than r²SCAN's do, so it probably exaggerates differences between layers. The slab's free faces can set its gap. The melt's height is fixed by an assumed volume for each oxide, which the added thickness mostly repeats.", "note": "This is one small glass. Its step scatters from glass to glass by 0.6 to 1.2 V, depending on the layer, so only the mean of many is a prediction. A state's shares are as the DFT code divides it among the atoms, and another division would give other shares.", "zero_of_the_shifts": "The blank only adds HfO₂ to HfO₂, which should shift nothing, yet its vacuum step lies 0.21 ± 0.05 V from that of the stack with no layer, for an unknown cause. So the zero of these shifts is unsure by about that much, and those from the blank were mostly more negative than the measured ones. This layer's mean shift is negative from the blank and positive from the stack with no layer, so the calculation doesn't show which way it moves a threshold.", "threshold_shift_of_all_cells_V": {"mean": -0.165, "standard_error": 0.071, "cells": 128, "mean_from_the_stack_with_no_layer": 0.048}, "r2SCAN": {"vacuum_step_hafnia_less_silica_eV": -1.645, "slab_gap_eV": 3.948, "highest_filled_state_shares": {"O": 0.94, "Si": 0.03, "Hf": 0.01, "Y": 0.02}, "lowest_empty_state_shares": {"O": 0.39, "Si": 0.0, "Hf": 0.61, "Y": 0.0}, "threshold_shift_V": 0.27, "largest_force_left_eV_per_angstrom": 0.105, "dopants": {"Y": {"effective_coordination_number": 4.72, "oxygen_bond_angstrom": 2.24, "share_of_its_oxygens_on_Si": 0.56, "share_of_its_oxygens_on_Hf": 0.61}}, "Si_O_Si_bridges": 42, "oxygens_on_one_Si": 12, "O_O_bonds": 0}, "structure_from_the_learned_potentials": {"cell_angstrom": [10.5, 10.5, 28.0], "elements": "O O O O Si O O Si O O O Si O O Si O O Si O O O O O O O O O O Si O Si O Si O O Si O Si O O O O Si O Si O O Si O O Si Si Si O O Si O O O O O Si Si O Si Si O Si Si Si O O O O O O O O O O Hf Hf Hf Hf Hf O Hf O O Hf Hf O O O O O O O O Hf O O O Hf Hf O Hf O O Hf Hf O Hf O O Hf O O O O O O Hf O O Hf Hf Hf O O Hf Hf Hf O Hf O O O O O O O O O Y O Y O O O O O Y Y", "tags": "0100001010110000100011001011011001110111011010101010100011111110001101102121212122212111221212222211221212211112222121111221121121112222111112211111111111", "positions_angstrom": [[1.927, 1.31, 7.885], [8.602, 7.628, 13.064], [3.949, 4.829, 6.114], [0.362, 1.265, 5.764], [1.901, 1.433, 6.252], [4.692, 8.739, 5.63], [6.703, 5.957, 12.64], [2.369, 4.428, 6.244], [9.513, 1.652, 11.68], [0.579, 6.617, 7.687], [0.889, 6.439, 11.974], [5.432, 5.13, 12.103], [9.398, 4.539, 7.465], [5.057, 4.369, 8.314], [8.849, 8.543, 6.309], [2.846, 0.21, 5.737], [0.345, 9.205, 12.114], [0.757, 1.27, 9.001], [10.086, 7.746, 5.588], [2.122, 8.178, 6.108], [9.0, 0.062, 14.262], [8.986, 5.37, 11.678], [7.41, 8.107, 5.676], [7.438, 3.297, 8.69], [5.18, 2.204, 9.409], [5.612, 6.641, 6.923], [4.567, 8.104, 9.973], [2.72, 8.273, 11.994], [5.364, 5.053, 6.883], [0.567, 3.891, 12.176], [4.928, 1.081, 10.52], [6.166, 9.104, 7.748], [8.04, 3.655, 7.213], [3.404, 1.046, 10.949], [0.191, 5.054, 9.785], [8.759, 8.177, 9.508], [9.86, 1.13, 8.197], [10.422, 9.424, 10.588], [3.892, 0.303, 14.17], [0.916, 2.41, 10.118], [2.357, 2.89, 5.69], [8.785, 9.691, 10.293], [8.019, 6.63, 11.961], [6.804, 4.389, 6.402], [0.457, 2.306, 11.698], [1.598, 4.3, 7.699], [5.126, 8.826, 12.604], [5.981, 8.136, 6.44], [6.419, 9.995, 14.591], [1.528, 5.65, 5.489], [4.865, 9.504, 14.115], [9.491, 1.085, 6.609], [5.968, 3.568, 9.354], [8.904, 10.156, 6.158], [3.611, 9.394, 7.936], [0.962, 7.053, 6.17], [4.775, 4.151, 13.266], [10.316, 7.911, 9.952], [7.745, 7.268, 10.413], [0.915, 10.363, 9.797], [5.92, 4.284, 10.809], [7.845, 10.368, 15.368], [4.232, 7.897, 11.56], [8.875, 8.168, 7.883], [4.966, 9.235, 8.826], [0.256, 5.11, 8.203], [4.345, 6.285, 11.78], [0.049, 5.212, 11.374], [3.306, 9.262, 6.336], [1.248, 7.905, 12.533], [5.603, 10.324, 9.794], [8.444, 2.309, 6.389], [2.718, 6.602, 22.449], [1.074, 4.235, 17.223], [2.714, 1.352, 22.452], [1.42, 1.537, 12.76], [6.216, 9.042, 22.508], [9.523, 10.467, 18.768], [4.463, 1.392, 20.498], [4.285, 3.087, 16.798], [9.717, 5.23, 20.978], [4.467, 2.645, 22.082], [0.968, 7.894, 22.079], [8.369, 3.223, 15.099], [7.965, 7.894, 22.079], [2.845, 0.004, 18.812], [0.946, 6.381, 18.276], [2.247, 7.929, 17.704], [7.966, 1.394, 20.497], [0.967, 2.644, 22.08], [0.742, 2.752, 18.501], [2.717, 9.042, 22.511], [2.48, 5.673, 14.753], [0.968, 4.116, 20.691], [0.962, 1.393, 20.496], [2.717, 3.793, 22.509], [9.715, 6.598, 22.45], [7.964, 6.644, 20.495], [6.138, 5.13, 18.886], [2.398, 7.651, 15.681], [6.215, 6.601, 22.45], [9.717, 3.79, 22.503], [6.796, 10.067, 18.633], [2.719, 10.48, 20.983], [1.115, 9.719, 17.967], [6.216, 1.352, 22.452], [6.216, 5.231, 20.979], [8.32, 9.136, 16.342], [9.807, 5.335, 18.918], [4.3, 4.619, 18.212], [4.112, 1.572, 18.352], [7.966, 9.367, 20.692], [6.216, 10.481, 20.982], [9.717, 9.038, 22.503], [6.217, 3.792, 22.506], [7.785, 1.382, 18.332], [4.464, 6.642, 20.493], [9.184, 2.89, 18.336], [7.455, 2.529, 13.626], [2.437, 3.074, 14.77], [1.049, 1.265, 17.296], [4.466, 4.115, 20.692], [4.466, 7.893, 22.08], [8.039, 6.839, 17.402], [2.872, 2.924, 18.917], [7.967, 2.645, 22.08], [7.956, 4.984, 18.094], [3.943, 4.346, 15.147], [4.466, 9.365, 20.693], [2.666, 5.498, 18.926], [8.292, 8.628, 18.355], [0.81, 4.52, 15.26], [9.718, 10.48, 20.98], [0.97, 9.367, 20.693], [2.717, 5.23, 20.979], [7.966, 4.117, 20.691], [7.786, 1.257, 16.256], [10.273, 8.135, 18.416], [6.002, 2.19, 18.579], [7.292, 4.118, 16.491], [10.298, 2.693, 15.179], [9.717, 1.348, 22.452], [0.966, 6.641, 20.495], [4.227, 5.719, 16.611], [7.797, 0.777, 12.437], [1.325, 9.531, 16.001], [1.015, 0.964, 14.878], [9.388, 5.078, 14.797], [1.022, 7.858, 14.127], [4.142, 8.384, 15.045], [5.731, 1.366, 11.899], [0.569, 6.497, 16.256], [9.323, 7.327, 15.075], [3.655, 1.948, 12.851]]}, "structure_after_r2SCAN": {"cell_angstrom": [10.5, 10.5, 28.0], "elements": "O O O O Si O O Si O O O Si O O Si O O Si O O O O O O O O O O Si O Si O Si O O Si O Si O O O O Si O Si O O Si O O Si Si Si O O Si O O O O O Si Si O Si Si O Si Si Si O O O O O O O O O O Hf Hf Hf Hf Hf O Hf O O Hf Hf O O O O O O O O Hf O O O Hf Hf O Hf O O Hf Hf O Hf O O Hf O O O O O O Hf O O Hf Hf Hf O O Hf Hf Hf O Hf O O O O O O O O O Y O Y O O O O O Y Y", "tags": "0100001010110000100011001011011001110111011010101010100011111110001101102121212122212111221212222211221212211112222121111221121121112222111112211111111111", "positions_angstrom": [[1.927, 1.31, 7.885], [8.659, 7.604, 13.084], [3.949, 4.829, 6.114], [0.362, 1.265, 5.764], [1.901, 1.433, 6.252], [4.692, 8.739, 5.63], [6.748, 5.945, 12.622], [2.369, 4.428, 6.244], [9.546, 1.622, 11.646], [0.579, 6.617, 7.687], [0.983, 6.404, 11.883], [5.503, 5.094, 12.064], [9.398, 4.539, 7.465], [5.057, 4.369, 8.314], [8.849, 8.543, 6.309], [2.846, 0.21, 5.737], [0.425, 9.167, 12.092], [0.757, 1.27, 9.001], [10.086, 7.746, 5.588], [2.122, 8.178, 6.108], [9.144, 0.031, 14.192], [9.04, 5.36, 11.71], [7.41, 8.107, 5.676], [7.438, 3.297, 8.69], [5.195, 2.181, 9.354], [5.612, 6.641, 6.923], [4.622, 8.042, 9.914], [2.812, 8.252, 11.935], [5.364, 5.053, 6.883], [0.604, 3.864, 12.178], [4.922, 1.097, 10.492], [6.166, 9.104, 7.748], [8.04, 3.655, 7.213], [3.4, 1.081, 10.917], [0.174, 5.022, 9.777], [8.787, 8.17, 9.508], [9.86, 1.13, 8.197], [10.455, 9.413, 10.581], [4.068, 0.202, 14.065], [0.937, 2.415, 10.105], [2.357, 2.89, 5.69], [8.816, 9.677, 10.3], [8.071, 6.624, 11.971], [6.804, 4.389, 6.402], [0.487, 2.283, 11.678], [1.598, 4.3, 7.699], [5.259, 8.732, 12.511], [5.981, 8.136, 6.44], [6.581, 9.911, 14.471], [1.528, 5.65, 5.489], [5.02, 9.407, 14.017], [9.491, 1.085, 6.609], [5.971, 3.553, 9.329], [8.904, 10.156, 6.158], [3.611, 9.394, 7.936], [0.962, 7.053, 6.17], [4.888, 4.08, 13.2], [10.351, 7.91, 9.927], [7.797, 7.249, 10.42], [0.932, 10.365, 9.792], [5.981, 4.264, 10.773], [7.974, 10.298, 15.283], [4.311, 7.83, 11.495], [8.875, 8.168, 7.883], [4.966, 9.235, 8.826], [0.256, 5.11, 8.203], [4.392, 6.222, 11.732], [0.088, 5.182, 11.364], [3.306, 9.262, 6.336], [1.342, 7.861, 12.459], [5.58, 10.306, 9.818], [8.444, 2.309, 6.389], [2.971, 6.49, 22.32], [1.313, 4.132, 17.103], [2.967, 1.241, 22.323], [1.43, 1.483, 12.732], [6.468, 8.93, 22.379], [9.721, 10.36, 18.643], [4.716, 1.28, 20.369], [4.464, 2.925, 16.661], [9.969, 5.119, 20.849], [4.719, 2.534, 21.953], [1.22, 7.782, 21.951], [8.525, 3.196, 14.984], [8.218, 7.783, 21.95], [3.065, -0.102, 18.685], [1.212, 6.265, 18.166], [2.455, 7.841, 17.592], [8.218, 1.283, 20.368], [1.219, 2.532, 21.952], [0.982, 2.648, 18.369], [2.969, 8.931, 22.382], [2.685, 5.639, 14.733], [1.22, 4.004, 20.563], [1.215, 1.282, 20.367], [2.969, 3.682, 22.38], [9.968, 6.487, 22.321], [8.216, 6.533, 20.366], [6.401, 5.082, 18.782], [2.533, 7.599, 15.568], [6.467, 6.49, 22.321], [9.969, 3.678, 22.374], [6.974, 10.051, 18.59], [2.971, 10.369, 20.854], [1.298, 9.628, 17.882], [6.468, 1.241, 22.323], [6.469, 5.119, 20.85], [8.458, 9.088, 16.27], [10.07, 5.229, 18.8], [4.596, 4.446, 18.113], [4.356, 1.443, 18.219], [8.218, 9.256, 20.563], [6.469, 10.37, 20.853], [9.969, 8.927, 22.374], [6.469, 3.681, 22.378], [7.965, 1.359, 18.23], [4.717, 6.531, 20.364], [9.408, 2.802, 18.238], [7.539, 2.489, 13.561], [2.58, 3.074, 14.634], [1.181, 1.142, 17.184], [4.718, 4.004, 20.564], [4.718, 7.781, 21.951], [8.306, 6.763, 17.272], [3.102, 2.764, 18.802], [8.219, 2.534, 21.952], [8.206, 4.92, 18.0], [4.127, 4.272, 15.08], [4.719, 9.254, 20.564], [2.932, 5.346, 18.792], [8.507, 8.561, 18.277], [1.002, 4.426, 15.15], [9.97, 10.369, 20.851], [1.223, 9.255, 20.564], [2.969, 5.119, 20.851], [8.218, 4.006, 20.562], [7.903, 1.179, 16.166], [10.47, 8.03, 18.33], [6.205, 2.231, 18.479], [7.505, 4.026, 16.439], [10.427, 2.621, 15.134], [9.969, 1.237, 22.324], [1.218, 6.53, 20.366], [4.57, 5.555, 16.54], [7.794, 0.766, 12.352], [1.396, 9.405, 15.917], [0.826, 0.729, 14.724], [9.557, 5.009, 14.705], [1.133, 7.775, 14.046], [4.31, 8.297, 14.962], [5.746, 1.391, 11.852], [0.748, 6.405, 16.173], [9.457, 7.224, 15.073], [3.672, 1.891, 12.863]]}, "run_times": ["melt and quench of 2 cells with the learned potential PET-MAD, 64 runs (154 atoms): 2,004 to 4,438 s each on 4 vCPUs (AMD EPYC, Intel Xeon).", "r²SCAN relaxation, 128 runs (154 atoms): 98 to 738 s each on 16 vCPUs (AMD EPYC, Intel Xeon).", "HSE06 single point, 4 runs (154 atoms): 364 to 607 s each on 16 vCPUs (AMD EPYC)."]}